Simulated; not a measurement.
{"formula": "Ca6Te5Se", "space_group": "C2/m", "property": "Seebeck coefficient against doping and temperature", "of": {"carriers": "holes"}, "method": {"name": "Boltzmann equation at a constant relaxation time, on r²SCAN's bands with spin–orbit coupling and without rVV10", "program": "The DFT code and BoltzTraP2 26.3.1", "known_error": "In our only tests with gaps over 1 eV in r²SCAN, on three oxides and TiCoSb, whose gaps reach 2.2 eV, it fell short of all 14 measured coefficients, typically by a third."}, "notes": ["BoltzTraP2 interpolated the bands from 412 k-points that symmetry leaves distinct, and misses further points near the edges by about 2 meV.", "Each mass is that of one parabolic band with as many holes and the same conductivity or Seebeck coefficient.", "The values without an axis are for grains of all orientations side by side. In so low a symmetry the axes are the conductivity's principal ones, which are found anew at each doping and temperature.", "While one sign of carrier conducts, the coefficient depends on how the relaxation time changes with energy, and not on its length. The second set of values has scattering in proportion to the density of states, which in doped crystals missed measurements by more, nearly always falling short, and sometimes had the wrong sign.", "The highest power factor is sought among the dopings of 10¹⁷ to 10²¹ per cm³ that give the coefficient the carriers' own sign, and leave the Fermi level within 0.5 eV of the gap.", "Doping only moves the Fermi level in the static crystal's bands, which is crude at 10²¹ per cm³. Phonon drag and polarons are left out, and whether the crystal can be so doped or so heated isn't calculated.", "The remaining notes are on the crystal's structure and ground state.", "The gap in r²SCAN+rVV10 is typically 20 to 30% too narrow, by our tests.", "With spin–orbit coupling a gap in r²SCAN+rVV10 is usually too narrow, so it needn't be nearer the real one than the gap without."], "caution": "Some of these results are doubtful; see the notes after them.", "values": {"net_doping_per_cm3": [1e+18, 1e+19, 1e+20, 1e+21], "seebeck_coefficient_microvolt_per_K": {"300 K": [455, 261, 98, 26], "600 K": [548, 351, 168, 50], "900 K": [603, 406, 216, 73]}, "seebeck_coefficient_with_scattering_by_density_of_states_microvolt_per_K": {"300 K": [395, 208, 62, 4], "600 K": [490, 294, 117, 10], "900 K": [542, 345, 158, 19]}, "seebeck_coefficient_by_axis_microvolt_per_K": {"best conducting": {"300 K": [453, 260, 98, 26], "600 K": [547, 350, 167, 51], "900 K": [603, 406, 216, 74]}, "second": {"300 K": [455, 261, 98, 25], "600 K": [548, 352, 168, 51], "900 K": [604, 407, 217, 75]}, "third": {"300 K": [456, 262, 98, 25], "600 K": [547, 350, 167, 48], "900 K": [603, 405, 215, 69]}}, "conductivity_over_relaxation_time_1e18_per_ohm_m_s": {"300 K": [0.054, 0.54, 5.1, 36], "600 K": [0.05, 0.5, 4.8, 35], "900 K": [0.046, 0.46, 4.4, 33]}, "conductivity_over_relaxation_time_by_axis_1e18_per_ohm_m_s": {"best conducting": {"300 K": [0.055, 0.55, 5.1, 36], "600 K": [0.051, 0.5, 4.8, 35], "900 K": [0.046, 0.46, 4.4, 33]}, "second": {"300 K": [0.054, 0.53, 5.0, 36], "600 K": [0.05, 0.5, 4.7, 35], "900 K": [0.046, 0.46, 4.4, 33]}, "third": {"300 K": [0.053, 0.53, 5.0, 35], "600 K": [0.05, 0.49, 4.7, 34], "900 K": [0.045, 0.45, 4.3, 32]}}, "undoped_seebeck_coefficient_microvolt_per_K": {"900 K": -235}, "undoped_seebeck_coefficient_with_scattering_by_density_of_states_microvolt_per_K": {"900 K": -65}, "undoped_seebeck_coefficient_by_axis_microvolt_per_K": {"best conducting": {"900 K": -243}, "second": {"900 K": -249}, "third": {"900 K": -213}}, "undoped_conductivity_over_relaxation_time_1e18_per_ohm_m_s": {"900 K": 0.00023}, "undoped_conductivity_over_relaxation_time_by_axis_1e18_per_ohm_m_s": {"best conducting": {"900 K": 0.00023}, "second": {"900 K": 0.00023}, "third": {"900 K": 0.00022}}, "undoped_carriers_of_each_sign_per_cm3": {"900 K": 2000000000000000.0}, "fermi_level_below_the_valence_band_top_eV": {"300 K": [-0.07, 0.0, 0.1, 0.4], "600 K": [-0.2, -0.07, 0.07, 0.39], "900 K": [-0.35, -0.17, 0.03, 0.37]}, "conductivity_mass_in_electron_masses": {"300 K": [0.52, 0.53, 0.56, 0.79], "600 K": [0.56, 0.57, 0.59, 0.82], "900 K": [0.61, 0.62, 0.64, 0.86]}, "seebeck_mass_in_electron_masses": {"300 K": [0.74, 0.74, 0.76, 0.85], "600 K": [0.76, 0.76, 0.77, 0.85], "900 K": [0.78, 0.78, 0.79, 0.84]}, "highest_power_factor_over_relaxation_time_1e10_W_per_m_K2_s": {"300 K": 5.1, "600 K": 14, "900 K": 23}, "doping_at_that_power_factor_per_cm3": {"300 K": 5e+19, "600 K": 2e+20, "900 K": 3e+20}, "seebeck_coefficient_at_that_power_factor_microvolt_per_K": {"300 K": 135, "600 K": 139, "900 K": 145}, "gap_of_these_bands_eV": 1.69}, "structure": {"cell": {"a": 7.69, "b": 13.314, "c": 7.684, "beta": 109.51}, "sites": [["Ca", "4i", 0.2599, 0, 0.7449], ["Ca", "8j", 0.2421, 0.3391, 0.7439], ["Te", "2a", 0, 0, 0], ["Te", "4g", 0, 0.3307, 0], ["Te", "4h", 0, 0.1664, 0.5], ["Se", "2d", 0, 0.5, 0.5]], "relaxed_in": "r²SCAN+rVV10", "starting_structure": "a calculated one from the Alexandria database"}, "ground_state": {"method": "r²SCAN+rVV10", "program": "dft", "energy_above_hull_meV_per_atom": 13, "magnetic_order": "none"}, "notes_on_the_results": {"notes": ["The bands have a gap of 1.69 eV, against a gap of 1.95 eV without spin–orbit coupling.", "Within 0.3 eV of their top, the valence bands have maxima at Γ (one valley, shared by 2 bands).", "The undoped values hang on the gap, and the coefficient above all on the assumption that electrons and holes have the same relaxation time. At 900 K they hold only for a perfect crystal, since a real one's defects can outnumber so few carriers. At 900 K the coefficient can be tens of μV/K off, since the sums count no state over 18 kT from the Fermi level. At 300 and 600 K the gap is too wide for the sums to give them."]}, "run_times": {"this_property": ["r²SCAN single point, 2 runs (12 atoms): 12 s (3×3×3 k-mesh) and 30 s (5×5×5 k-mesh) on 4 vCPUs (AMD EPYC).", "r²SCAN single point with band energies (12 atoms, 3×3×3 k-mesh, bands at 73 k-points): 15 s on 16 vCPUs (AMD EPYC).", "r²SCAN single point with band energies, 2 runs (12 atoms, 3×3×3 k-mesh): 19 s (bands at 32 k-points) and 21 s (bands at 30 k-points) on 4 vCPUs (AMD EPYC).", "r²SCAN+SOC single point with band energies, 3 runs (12 atoms, 3×3×3 k-mesh): from 59 s (bands at 39 k-points) to 1.7 min (bands at 225 k-points) on 16 vCPUs, summing to 4.2 min.", "BoltzTraP2, band interpolation and Boltzmann transport (12 atoms, 7 bands, 412 irreducible k-points): 4 s on 4 vCPUs (Intel Xeon).", "BoltzTraP2, band interpolation and search for valleys (12 atoms, 7 bands, 412 irreducible k-points): 3 s on 4 vCPUs (Intel Xeon).", "Together these used 76 vCPU-minutes."]}}